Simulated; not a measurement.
{"property": "formation energy and charge levels of a defect in a 2D semiconductor or insulator", "host": "monolayer WSe₂ (2H)", "formula": "WSe2", "defect": "an interstitial of Au inside the layer", "symbol": "Au_i", "series": ["Interstitials in monolayer WSe₂, with what is put in changing", "Monolayers with Au as an interstitial, with the host changing"], "method": "Plane-wave PAW DFT in our DFT code, on a free-standing monolayer that repeats only in its plane, with no symmetry and no vibrations. r²SCAN+rVV10 made 112 rough relaxations in a cell of 48 sites at one k-point, from different sites, remade bonds, random moves and net spins, and from the lowest neutral shapes among 120 relaxations in a learned potential. The search had no starts from the learned potential PET-MAD. In 3,051 other cases its starts gave a neutral form over 0.1 eV (4% of a typical gap) below the other first starts' in 1.0%, and such a form of another defect in 2.4%. That test covered only neutral states. r²SCAN+rVV10 relaxed the lowest few at each charge in the main cell of 108 sites at Γ, and HSE06, which has no dispersion here, relaxed the lowest few of those, and each charge's shape at the next. r²SCAN+rVV10 also tried HSE06's lowest. rev-vdW-DF2 relaxed only r²SCAN+rVV10's lowest, or failing that HSE06's. Each of these three functionals has its own lattice, which is held. Forces were brought under 0.025 eV/Å. The charges from −2 to +2 were tried. The screened hybrid is a single point on HSE06's structure. It is r²SCAN with a share of exact exchange that follows the sheet's calculated screening, from 6% at short range to 100% at long range. Spin–orbit coupling is only in the values that name it, which are single points with any moment along the normal. Each listed charge's lowest state in the main cell was tested by our DFT code's search for lower electronic states. A charged cell is corrected to a lone defect by our own form of the dielectric-slab correction (after Komsa and others, Phys. Rev. X 4, 031044), with r²SCAN+rVV10's static polarisabilities and the far atoms' potentials.", "lab_check_and_known_error": "This kind missed its lab check for levels, sites and ionisation energies, and passed it for the type of doping. The levels were measured by tunnelling in Mo and W dichalcogenides on substrates, while these sheets are free, and are themselves uncertain by 0.1 to 0.35 eV. With spin–orbit shifts added, HSE06's one-electron levels missed 21 measured depths by 0.30 eV on average (14% of the gap, against a mark of 10%), mostly by being shallower, and ordered 87% of clearly different pairs rightly. Its charge transition levels missed 12 by 0.29 eV (15%), the screened hybrid's by 0.27 (14%), and both ordered only 55% rightly. HSE06 had the measured type of doping in 24 of 26 cases, and the site, shape or spin in 10 of 14, some of them measured on thicker crystals, and two hosts' ionisation energies missed by 3% on average. Before doubtful measurements were set aside those were 25 of 29, 10 of 15 and, for three hosts, 6%. No formation energy was checked against a measurement. In r²SCAN+rVV10, and mostly in Mo and W dichalcogenides, a cell about twice as large moved formation energies and levels by 0.02 eV on average (under 1% of the mean energy or gap), though a shallow carrier's can move by 0.2. In that functional VASP repeated 49 formation energies to 0.02 eV on average (0.7% of their mean size), and 99 levels to under 0.01 eV (0.3% of the gap). In 59 cases from across this kind, a search with three times the starts found an HSE06 state that was over 0.1 eV lower (4% of a typical gap) at 10 of 195 charges, by up to 0.85 eV, though at none in a Mo or W dichalcogenide.", "definitions": "A defect counts as named while its guests stay near their sites and no other atom leaves its own by most of a bond. Other defects of the same atoms, such as swaps, weren't searched in full. Charge transition levels are thermodynamic, between the lowest shapes and spins found at each charge, and include the weakly screened energy of charging a sheet in vacuum. Of the band gaps, only the screened hybrid's and G₀W₀'s have that energy too, so a level just beyond another method's edge (a negative depth) can be inside a free sheet's gap. The screened hybrid's depths can be a few tenths of an eV too large, as its gap is mostly wider than G₀W₀'s and lacks spin–orbit coupling. A substrate or a dielectric would narrow the gap, and make donors and acceptors shallower. A carrier spreads over the cell if its mean weight on the outer half of the atoms is over 60% of that on all. A charge that is only such a carrier isn't counted, and a method that doesn't hold a charge has no value for its levels. A defect that is positive at mid-gap acts as a donor, and one that is negative as an acceptor, while a neutral one may still be a deep trap. There two charges are given where a level lies within 0.1 eV, and a neutral defect's spread carrier counts as given up. The screening length is 2π times the in-plane polarisability. One-electron levels are Kohn–Sham eigenvalues above that method's valence band, aligned by the far atoms with no charge correction. They're among the ten bands on either side of the last filled one, less those that spread over the cell. Without spin or spin–orbit coupling each holds two electrons. HSE06's solid reservoirs have r²SCAN+rVV10's cells, which are scaled to its own minimum unless they hold layers, chains or molecules. In a limit that is rich in one of the host's elements, the monolayer sets the other's, and no further compound is considered. A method in which the monolayer is unstable against its elements has no such limits. Heights count from the bent sheet, and nearest atoms are in Å from the defect's middle, with z along the normal. Moments are Hirshfeld's. A small v is a vacancy.", "notes": ["In HSE06 and r²SCAN+rVV10 neutral Au_i is metastable, since the same atoms are lower as another defect, which is described at the end. No barrier between them was calculated, and no other neutral value is of that form.", "Au_i(+2) is counted, in r²SCAN+rVV10 and the runs that start from it, with another shape. There: One W lies in the sheet's middle plane, in a hollow, with 6 Se at 2.52 (×3), 2.68 and 2.73 (×2) Å, 4 W at 2.55 (×2) and 3.75 (×2) Å and 1 Au at 2.64 Å. One Au lies 1.01 Å along the normal and 1.22 Å sideways from a site of W, with 4 Se at 2.41, 2.44, 2.74 and 2.77 Å and 3 W at 2.64, 2.70 and 2.79 Å. From it, that site's other neighbours are 3 Se at 3.37 (×2) and 4.27 Å. The sheet bends by 0.2 Å across the cell.", "Au_i(+1) has opposed moments in HSE06, which favours them, so it may be a broken-symmetry stand-in for the true spin state. Its largest moment is 0.3 μB there, and 0.0 in r²SCAN+rVV10, where a search found a state only 7 meV lower, probably with moments.", "At the charge -1 the atoms ended in HSE06 as another defect than when neutral, or didn't settle, so the levels and the stable charges leave it out.", "At the charge -2, r²SCAN+rVV10 didn't hold a further electron at the defect, though a run held it with the same atoms as another defect."], "host_values": {"lattice_constants_Å": {"HSE06": [3.287], "r²SCAN+rVV10": [3.299], "rev-vdW-DF2": [3.304]}, "bonds_in_HSE06_Å": {"W–Se": [2.52]}, "band_gap_eV": {"HSE06": 2.08, "screened hybrid": 2.58, "r²SCAN+rVV10": 1.7, "rev-vdW-DF2": 1.6, "r²SCAN+rVV10 with spin–orbit coupling": 1.41, "G₀W₀ from r²SCAN, on HSE06's structure": 2.35}, "valence_band_from_the_vacuum_eV": {"HSE06": -5.47, "screened hybrid": -5.77, "r²SCAN+rVV10": -5.34, "rev-vdW-DF2": -5.31, "r²SCAN+rVV10 with spin–orbit coupling": -5.09}, "static_screening_length_in_r²SCAN+rVV10_Å": 44.1, "formation_energy_eV_per_formula_unit": {"HSE06": -1.94, "r²SCAN+rVV10": -1.62, "rev-vdW-DF2": -1.48}}, "formation_energy_when_neutral_eV": {"caution": "Some of these results are doubtful; see the notes after them.", "from fcc Au": {"HSE06": 6.89, "r²SCAN+rVV10": 6.67, "rev-vdW-DF2": 6.42}, "notes_on_the_results": {"caution": ["At the charge 0 the same atoms were 4.4 eV lower as another defect, in HSE06, which isn't counted."]}}, "energy_released_as_the_free_neutral_atom_joins_the_sheet_eV": {"HSE06": -3.97, "r²SCAN+rVV10": -2.86, "rev-vdW-DF2": -3.05}, "charge_with_the_Fermi_level_at_mid_gap": {}, "charges_stable_within_the_gap": {"HSE06": [1, 0], "screened hybrid": [1, 0]}, "charge_transition_levels": [{"transition": "(+2/+1)", "caution": "Some of these results are doubtful; see the notes after them.", "from_the_vacuum_eV": {"HSE06": -5.94, "screened hybrid": -5.96, "r²SCAN+rVV10": -5.96, "rev-vdW-DF2": -6.01, "r²SCAN+rVV10 with spin–orbit coupling": -5.94}, "above_the_valence_band_eV": {"HSE06": -0.47, "screened hybrid": -0.19, "r²SCAN+rVV10": -0.61, "rev-vdW-DF2": -0.7, "r²SCAN+rVV10 with spin–orbit coupling": -0.85}, "below_the_conduction_band_eV": {"HSE06": 2.55, "screened hybrid": 2.77, "r²SCAN+rVV10": 2.31, "rev-vdW-DF2": 2.3, "r²SCAN+rVV10 with spin–orbit coupling": 2.26}, "notes_on_the_results": {"caution": ["At the charge +2, r²SCAN+rVV10 has another shape or spin than HSE06, and rev-vdW-DF2 starts from that. At the charge +1 the same atoms were 3.8 eV lower as another defect, in r²SCAN+rVV10's rough search, which isn't counted."]}}, {"transition": "(+1/0)", "caution": "Some of these results are doubtful; see the notes after them.", "from_the_vacuum_eV": {"HSE06": -5.04, "screened hybrid": -5.07, "r²SCAN+rVV10": -5.09, "rev-vdW-DF2": -5.06, "r²SCAN+rVV10 with spin–orbit coupling": -5.03}, "above_the_valence_band_eV": {"HSE06": 0.44, "screened hybrid": 0.7, "r²SCAN+rVV10": 0.25, "rev-vdW-DF2": 0.25, "r²SCAN+rVV10 with spin–orbit coupling": 0.06}, "below_the_conduction_band_eV": {"HSE06": 1.64, "screened hybrid": 1.88, "r²SCAN+rVV10": 1.45, "rev-vdW-DF2": 1.35, "r²SCAN+rVV10 with spin–orbit coupling": 1.35}, "notes_on_the_results": {"caution": ["At the charge +1 the same atoms were 3.8 eV lower as another defect, in r²SCAN+rVV10's rough search, which isn't counted. At the charge 0 the same atoms were 4.4 eV lower as another defect, in HSE06, which isn't counted."]}}], "agreement_of_the_methods": "HSE06, r²SCAN+rVV10 and rev-vdW-DF2 agree on the sign of the formation energy from the elements, and span 0.47 eV, or 7% of the largest. From the vacuum, the 4 functionals' (+2/+1) levels span 0.07 eV, or 3% of HSE06's gap. From the vacuum, the 4 functionals' (+1/0) levels span 0.05 eV, or 2% of HSE06's gap.", "states": [{"charge": 2, "method": "HSE06", "net_spin_μB": 1, "structure": "One W lies 0.15 Å from the sheet's middle plane, in a hollow, with 6 Se at 2.50 (×2), 2.62 (×2) and 2.67 (×2) Å, 4 W at 2.51 (×2), 3.73 and 3.80 Å and 1 Au at 2.53 Å. One Au lies 0.94 Å along the normal and 0.66 Å sideways from a site of W, with 4 Se at 2.39, 2.55, 2.60 and 2.65 Å and 3 W at 2.53, 2.92 and 3.00 Å. From it, that site's other neighbours are 2 Se at 3.73 and 3.77 Å. The sheet bends by 0.2 Å across the cell.", "largest_moments_μB": ["W 0.47", "W 0.21", "Se 0.06", "Au 0.05"], "Bader_charges_e": ["W +1.10", "Au -0.21"], "one_electron_levels_in_the_gap_eV": {"HSE06": ["0.29: up, filled, 61% on W, 34% on Se, 5% on Au", "0.88: up, empty, 58% on W, 36% on Se, 6% on Au", "1.35: up, empty, 61% on W, 31% on Se, 8% on Au", "1.70: up, empty, 69% on W, 29% on Se", "1.75: up, empty, 66% on W, 31% on Se", "2.00 (×2): up, empty, 56% on W, 40% on Se", "0.94: down, empty, 58% on W, 36% on Se, 6% on Au", "1.17: down, empty, 61% on W, 33% on Se, 6% on Au", "1.40: down, empty, 62% on W, 30% on Se, 9% on Au", "1.79: down, empty, 69% on W, 29% on Se", "1.95: down, empty, 64% on W, 35% on Se", "2.00: down, empty, 61% on W, 36% on Se"], "r²SCAN+rVV10 with spin–orbit coupling": ["0.17: empty", "0.28: empty", "0.46: empty", "0.76: empty", "0.83: empty", "1.16: empty", "1.23 (×2): empty", "1.25: empty", "1.29: empty", "1.41: empty"]}, "charge_correction_eV": 2.94, "nearest_atoms": ["W -1.09 0.64 -0.16", "Au 0.84 -0.48 1.04", "Se 1.90 -1.14 -1.18", "Se 2.53 -1.50 2.37", "Se 0.29 2.01 -1.75", "Se -1.55 -1.26 -1.72", "W -1.37 3.14 -0.13", "W -3.37 -0.41 -0.12", "Se -1.59 -1.17 1.67", "Se 0.19 2.01 1.67", "Se -2.95 1.69 1.43", "Se -2.97 1.70 -1.74", "W 3.67 -0.28 0.35", "W 2.04 -3.14 0.34", "W -1.49 -3.13 0.06", "W 1.90 2.87 0.05", "Se 3.51 1.80 1.80", "Se 0.20 -4.02 1.81"], "next_states_found": [{"higher_by_eV": {"HSE06": 0.02}, "net_spin_μB": 1, "structure": "One W lies in the sheet's middle plane, in a hollow, with 6 Se at 2.51 (×3), 2.66, 2.71 and 2.73 Å, 4 W at 2.54 (×2), 3.73 and 3.75 Å and 1 Au at 2.64 Å. One Au lies 1.06 Å along the normal and 1.19 Å sideways from a site of W, with 4 Se at 2.40, 2.43, 2.71 and 2.77 Å and 3 W at 2.64, 2.71 and 2.82 Å. From it, that site's other neighbours are 3 Se at 3.34, 3.41 and 4.29 Å. The sheet bends by 0.2 Å across the cell."}]}, {"charge": 1, "method": "HSE06", "net_spin_μB": 0, "structure": "One W lies in the sheet's middle plane, in a hollow, with 6 Se at 2.51 (×3), 2.68, 2.74 and 2.76 Å, 4 W at 2.55 (×2) and 3.74 (×2) Å and 1 Au at 2.66 Å. One Au lies 1.20 Å along the normal and 1.22 Å sideways from a site of W, with 4 Se at 2.38, 2.41, 2.75 and 2.90 Å and 3 W at 2.66, 2.71 and 2.81 Å. From it, that site's other neighbours are 3 Se at 3.36, 3.45 and 4.40 Å. The sheet bends by 0.2 Å across the cell.", "largest_moments_μB": ["W 0.34", "W -0.30", "W 0.29", "W -0.24", "Se -0.08"], "Bader_charges_e": ["W +1.15", "Au -0.29"], "one_electron_levels_in_the_gap_eV": {"HSE06": ["0.25: up, filled, 61% on W, 36% on Se", "1.01: up, empty, 54% on W, 40% on Se, 6% on Au", "1.50: up, empty, 66% on W, 29% on Se, 5% on Au", "1.86: up, empty, 66% on W, 29% on Se, 5% on Au", "1.92: up, empty, 69% on W, 30% on Se", "2.04: up, empty, 68% on W, 31% on Se", "0.28: down, filled, 58% on W, 36% on Se, 6% on Au", "1.10: down, empty, 63% on W, 35% on Se", "1.50: down, empty, 65% on W, 29% on Se, 5% on Au", "1.84: down, empty, 67% on W, 29% on Se", "1.94: down, empty, 69% on W, 30% on Se", "2.06: down, empty, 60% on W, 36% on Se"], "r²SCAN+rVV10 with spin–orbit coupling": ["0.09 (×2): filled", "0.45 (×2): empty", "0.91 (×2): empty", "1.25 (×2): empty", "1.30 (×2): empty"]}, "charge_correction_eV": 0.74, "nearest_atoms": ["W -1.20 0.31 0.11", "Au 1.14 0.14 1.38", "Se 1.60 -1.36 -1.06", "Se -0.15 2.04 1.98", "Se 2.14 -1.88 2.24", "Se 0.10 1.71 -1.51", "Se -1.69 -1.47 -1.59", "Se -1.76 -1.51 1.75", "W -3.53 -0.71 0.02", "W -1.59 2.83 0.04", "Se -3.16 1.38 1.59", "W 3.54 -0.57 0.35", "Se -3.09 1.37 -1.56", "Se 3.45 1.53 1.90", "W 1.71 2.64 0.25", "W -1.67 -3.40 0.08", "W 1.80 -3.43 0.23", "Se 3.28 1.38 -1.33"], "next_states_found": [{"higher_by_eV": {"HSE06": 0.12}, "net_spin_μB": 2, "structure": "One W lies 0.12 Å from the sheet's middle plane, in a hollow, with 6 Se at 2.50 (×2), 2.61 (×2), 2.66 and 2.68 Å, 4 W at 2.51 (×2) and 3.77 (×2) Å and 1 Au at 2.52 Å. One Au lies 0.98 Å along the normal and 0.66 Å sideways from a site of W, with 4 Se at 2.38, 2.56 and 2.64 (×2) Å and 3 W at 2.52 and 2.99 (×2) Å. From it, that site's other neighbours are 2 Se at 3.75 Å. The sheet bends by 0.2 Å across the cell."}]}, {"charge": 0, "method": "HSE06", "net_spin_μB": 1, "structure": "One W lies 0.06 Å from the sheet's middle plane, in a hollow, with 6 Se at 2.50 (×3), 2.67, 2.73 and 2.75 Å, 4 W at 2.55 (×2), 3.73 and 3.75 Å and 1 Au at 2.64 Å. One Au lies 1.14 Å along the normal and 1.28 Å sideways from a site of W, with 4 Se at 2.41 (×2), 2.72 and 3.03 Å and 3 W at 2.64, 2.66 and 2.73 Å. From it, that site's other neighbours are 3 Se at 3.35, 3.43 and 4.35 Å. The sheet bends by 0.2 Å across the cell.", "largest_moments_μB": ["W 0.47", "Se 0.20", "W 0.10", "W 0.05"], "Bader_charges_e": ["W +1.17", "Au -0.33"], "one_electron_levels_in_the_gap_eV": {"HSE06": ["0.35: up, filled, 62% on W, 35% on Se", "0.52: up, filled, 54% on W, 41% on Se, 5% on Au", "1.61: up, empty, 67% on W, 29% on Se", "1.92: up, empty, 67% on W, 28% on Se, 5% on Au", "2.02: up, empty, 65% on W, 34% on Se", "0.52: down, filled, 57% on W, 36% on Se, 7% on Au", "1.32: down, empty, 57% on W, 41% on Se", "1.64: down, empty, 66% on W, 29% on Se, 5% on Au", "1.95: down, empty, 68% on W, 28% on Se", "2.04: down, empty, 67% on W, 32% on Se"], "r²SCAN+rVV10 with spin–orbit coupling": ["0.11: filled", "0.25: filled", "0.36: filled", "0.74: empty", "1.04 (×2): empty", "1.31 (×2): empty", "1.39 (×2): empty"]}, "nearest_atoms": ["W -1.21 0.30 0.16", "Au 1.17 0.16 1.31", "Se 1.67 -1.45 -1.21", "Se -0.17 2.02 2.01", "Se 2.09 -1.89 2.17", "Se 0.08 1.68 -1.47", "Se -1.78 -1.53 1.77", "Se -1.68 -1.47 -1.55", "W -3.54 -0.72 0.05", "W -1.60 2.82 0.07", "W 3.52 -0.59 0.32", "Se -3.18 1.36 1.62", "Se 3.45 1.51 1.91", "W 1.71 2.62 0.26", "Se -3.10 1.36 -1.53", "W -1.68 -3.42 0.08", "W 1.80 -3.45 0.17", "Se 3.27 1.37 -1.33"]}], "lowest_neutral_shapes_of_the_search": [{"method": "r²SCAN+rVV10, roughly, in the small cell", "above_the_lowest_eV": 0.0, "net_spin_μB": 1, "structure": "One W lies 0.10 Å along the normal and 1.31 Å sideways from a site of W, with 7 Se at 2.50 (×3), 2.83 (×2), 2.91 and 3.16 Å, 4 W at 2.58 (×2), 3.67 and 3.71 Å and 1 Au at 2.65 Å. From it, that site's other neighbours are 1 Se at 4.34 Å. One Au lies 1.25 Å along the normal and 1.30 Å sideways from a site of W, with 4 Se at 2.35, 2.39, 2.68 and 2.99 Å and 3 W at 2.65, 2.68 and 2.77 Å."}, {"method": "r²SCAN+rVV10, roughly, in the small cell", "above_the_lowest_eV": 0.0, "net_spin_μB": 1, "structure": "One W lies in the sheet's middle plane, in a hollow, with 6 Se at 2.50 (×3), 2.74 and 2.79 (×2) Å, 4 W at 2.55 (×2), 3.70 and 3.72 Å and 1 Au at 2.63 Å. One Au lies 1.11 Å along the normal and 1.32 Å sideways from a site of W, with 4 Se at 2.37, 2.40, 2.68 and 2.96 Å and 3 W at 2.63 (×2) and 2.72 Å. From it, that site's other neighbours are 3 Se at 3.36, 3.39 and 4.43 Å."}], "the_same_neutral_atoms_as_another_defect": {"lower_by_eV": {"HSE06": 4.38, "r²SCAN+rVV10": 3.81}, "method": "HSE06", "net_spin_μB": 1, "structure": "One Au lies 2.38 Å beyond the sheet's outer plane of atoms, leaning from its nearest atom, with 1 Se at 2.60 Å."}, "run_times": ["r²SCAN+rVV10 single point in our DFT code (48 atoms): 18 s on 4 vCPUs (AMD EPYC).", "r²SCAN+rVV10 rough relaxations of the search, up to eight in turn, in our DFT code, 25 runs (49 atoms): 41 to 7,189 s each on 4 vCPUs (AMD EPYC 9755).", "relaxations with a learned potential, and not DFT (49 atoms): 11 s on one shared H100.", "r²SCAN+rVV10 single point in our DFT code, 6 runs (108 to 109 atoms): 36 to 167 s each on 16 vCPUs (AMD EPYC, AMD EPYC 9755).", "r²SCAN+rVV10 relaxation in our DFT code, 15 runs (109 atoms): 101 to 492 s each on 16 vCPUs (AMD EPYC 9755, Intel Xeon 6975P-C).", "HSE06 single point in our DFT code (108 atoms): 14 s on one H200.", "HSE06 relaxation in our DFT code, 14 runs (109 atoms): 14 to 33 s each on one H100.", "r²SCAN+rVV10 search for a lower electronic state in our DFT code, 6 runs (109 atoms): 364 to 2,176 s each on 16 vCPUs (AMD EPYC 9755).", "HSE06 search for a lower electronic state in our DFT code, 7 runs (109 atoms): 36 to 133 s each on one H100.", "screened hybrid single point in our DFT code (108 atoms): 24 s on one H100.", "screened hybrid single point with a search for a lower electronic state in our DFT code, 4 runs (109 atoms): 47 to 121 s each on one H100.", "rev-vdW-DF2 single point in our DFT code (108 atoms): 27 s on 16 vCPUs (AMD EPYC).", "rev-vdW-DF2 relaxation with a search for a lower electronic state in our DFT code, 4 runs (109 atoms): 119 to 469 s each on 16 vCPUs (AMD EPYC 9755).", "r²SCAN+rVV10 spin–orbit single point in our DFT code (108 atoms): 14 s on one H100.", "r²SCAN+rVV10 spin–orbit single point with a search for a lower electronic state in our DFT code, 4 runs (109 atoms): 20 to 47 s each on one H100."]}